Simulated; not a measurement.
{"formula": "Sb8Se3S9", "space_group": "P-1", "property": "orbital make-up of the electronic states", "method": {"name": "r²SCAN+rVV10, with Löwdin's projections of the states", "program": "our DFT code", "known_error": "In our tests on 61 crystals, our DFT code and VASP agreed within 0.05 eV on a centre and 1 point on a share nine times in ten, but another choice of orbitals often changes a share by 10 to 60% of itself, and typically moves a centre by 0.1 eV, or by 0.3 for an early metal's d and 0.7 for a metal's p."}, "notes": ["Our DFT code projects the states on free atoms' orbitals, made orthogonal by Löwdin's method, and our own script averages over energy, so counts and shares are approximate.", "A shell's centre is the mean energy of the middle 80% of its filled states, over all its element's atoms, and its marks are the means around their 10% and 90% points. Its count includes its share of the bonds, so a formally empty shell has one too.", "Energies are from the valence-band top, and states are counted down to −17 eV. A shell may have gaps between its marks, so its centre is a mean and needn't be a level. Weight in a distant band can pull a mark far out, and the centre too.", "The shares of the highest filled and the lowest empty state are means over any states that are degenerate with them. Those within 0.3 eV can differ, since a flatter band nearby can outweigh that state.", "The rest of the states lies in shells that aren't named, such as most elements' outer s, or in no orbital, as between the atoms.", "These states are calculated without spin–orbit coupling, which would split Sb 5p and Se 4p.", "The remaining notes are on the crystal's structure and ground state.", "The gap in r²SCAN+rVV10 is typically 20 to 30% too narrow, by our tests."], "structure": {"cell": {"a": 7.746, "b": 11.295, "c": 12.222, "alpha": 90.31, "beta": 108.35, "gamma": 90}, "sites": [["Sb", "2i", 0.0511, 0.4671, 0.3536], ["Sb", "2i", 0.113, 0.3342, 0.9701], ["Sb", "2i", 0.1396, 0.8228, 0.5312], ["Sb", "2i", 0.2049, 0.96, 0.1508], ["Sb", "2i", 0.3083, 0.0334, 0.8532], ["Sb", "2i", 0.3606, 0.168, 0.473], ["Sb", "2i", 0.3928, 0.6721, 0.0293], ["Sb", "2i", 0.4448, 0.5336, 0.6462], ["Se", "2i", 0.0186, 0.1958, 0.7832], ["Se", "2i", 0.0961, 0.8691, 0.944], ["Se", "2i", 0.2711, 0.3048, 0.2863], ["S", "2i", 0.0633, 0.0613, 0.3783], ["S", "2i", 0.1461, 0.3757, 0.5458], ["S", "2i", 0.187, 0.5591, 0.1204], ["S", "2i", 0.2284, 0.6893, 0.7044], ["S", "2i", 0.3143, 0.4431, 0.8739], ["S", "2i", 0.3492, 0.6203, 0.4515], ["S", "2i", 0.3983, 0.1231, 0.0468], ["S", "2i", 0.4345, 0.9414, 0.6212], ["S", "2i", 0.4776, 0.8063, 0.2051]], "relaxed_in": "r²SCAN+rVV10", "starting_structure": "an ordered model of a disordered alloy, made by putting other elements into a structure from the Materials Project or the Crystallography Open Database and relaxing it with the learned potential PET-OMat"}, "values": {"filled_shells": {"Sb 5s": {"electrons_per_atom": 1.9, "centre_eV": -8.15, "lower_mark_eV": -13.2, "upper_mark_eV": -1.2}, "Sb 5p": {"electrons_per_atom": 2.4, "centre_eV": null, "lower_mark_eV": null, "upper_mark_eV": -1.5}, "Se 4p": {"electrons_per_atom": 4.4, "centre_eV": -2.44, "lower_mark_eV": -6.0, "upper_mark_eV": -0.5}, "S 3p": {"electrons_per_atom": 4.6, "centre_eV": -2.67, "lower_mark_eV": -6.1, "upper_mark_eV": -0.7}}, "shares_within_0.3_eV_of_the_valence_band_top_percent": {"S 3p": 48, "Se 4p": 27, "Sb 5s": 15, "Sb 5p": 8, "the rest": 3}, "shares_within_0.3_eV_of_the_conduction_band_bottom_percent": {"Sb 5p": 61, "S 3p": 14, "Se 4p": 3, "Sb 5s": 3, "the rest": 19}, "shares_of_the_highest_filled_state_percent": {"S 3p": 51, "Se 4p": 25, "Sb 5s": 17, "Sb 5p": 5, "the rest": 3}, "shares_of_the_lowest_empty_state_percent": {"Sb 5p": 61, "S 3p": 14, "Sb 5s": 4, "Se 4p": 1, "the rest": 21}}, "ground_state": {"method": "r²SCAN+rVV10", "program": "our DFT code", "energy_above_hull_meV_per_atom": 4, "magnetic_order": "none"}, "notes_on_the_results": {"notes": ["Part of Sb 5p lies far down, among the s bands, which pull its lower mark down to −12.0 eV, and can pull its centre too, which comes out at −4.30 eV, so neither is given as a value."]}, "run_times": {"this_property": ["Our DFT code, r²SCAN+rVV10 single point with density of states (40 atoms, 36 k-points, 200-point k-mesh for the density of states): 4.9 min on 16 vCPUs (AMD EPYC)."]}}